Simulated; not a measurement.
{"formula": "TcSbO2F8", "space_group": "P2_1/c", "property": "surface energy and band edges", "of": {"face": "(0 1 0)", "termination": "half a plane of O2F2, with Tc at 0.77 Å, 2 F at 1.02 Å, F at 1.15 Å, 2 F at 1.35 Å, SbOF2 at 2.34 Å, SbOF2 at 2.73 Å, 2 F at 3.73 Å, F at 3.92 Å, 2 F at 4.06 Å, Tc at 4.31 Å, O2F2 at 5.10 Å and Tc at 5.90 Å beneath it as cut"}, "method": {"name": "r²SCAN+rVV10 on a slab, with HSE06 for the band edges that are marked so", "program": "dft", "known_error": "In our tests on ten faces, ionisation energies were on average 0.4 eV off in HSE06 and 0.8 in r²SCAN, and up to 1.1 and 1.7 too low (MgO), and seven faces' affinities 0.3 and 0.4 eV off on average, and up to 0.9 and 1.2; the surface energy is untested."}, "notes": ["The band edges are the crystal's own, and leave out the face's states in the gap.", "Layers, chains or molecules can stay where the learned potential left them, with forces under the limit, so the outer atoms' moves are unsure.", "The cut leaves half of one plane on each side, and a face that ends in a whole plane can have very different values.", "The cut breaks 3.1 Tc–F (2.23 Å) bonds per nm², for the two new faces together.", "The slab is bare and stoichiometric. A learned potential (PET-OMat) chose its cut and starting positions, from which r²SCAN+rVV10 relaxed it, with its middle held. A reconstruction may have been missed.", "The values leave out spin–orbit coupling.", "The remaining notes are on the crystal's structure and ground state.", "The gap of a halide in r²SCAN+rVV10 is typically 25 to 35% too narrow, by our tests."], "structure": {"cell": {"a": 7.082, "b": 10.261, "c": 11.381, "beta": 126.04}, "sites": [["Tc", "4e", 0.0022, 0.1725, 0.155], ["Sb", "4e", 0.402, 0.0177, 0.6824], ["O", "4e", 0.053, 0.5259, 0.3144], ["O", "4e", 0.2548, 0.7437, 0.4439], ["F", "4e", 0.0435, 0.1348, 0.0151], ["F", "4e", 0.1296, 0.2507, 0.3292], ["F", "4e", 0.1756, 0.1497, 0.6462], ["F", "4e", 0.1885, 0.6126, 0.1451], ["F", "4e", 0.2825, 0.0186, 0.4859], ["F", "4e", 0.3783, 0.1189, 0.2828], ["F", "4e", 0.3807, 0.6461, 0.7781], ["F", "4e", 0.4765, 0.5148, 0.6203]], "relaxed_in": "r²SCAN+rVV10", "starting_structure": "a measured one from the Crystallography Open Database", "slab": {"atoms": 144, "thickness_A": 30.8, "surface_cell": {"a": 7.08, "b": 9.21, "gamma": 87.6}}}, "values": {"surface_energy_J_per_m2": 0.26, "ionisation_energy_eV": 9.58, "electron_affinity_eV": 5.86, "ionisation_energy_hse06_eV": 10.56, "electron_affinity_hse06_eV": 5.54, "gap_at_face_eV": 2.74, "filled_surface_states_above_valence_top_eV": 0.13, "empty_surface_states_below_conduction_bottom_eV": 0.85, "tensile_surface_stress_averaged_over_directions_N_per_m": 0.2, "outer_atoms_move_out_from_slab_middle_A": {"F": 0.02, "O": -0.31}}, "ground_state": {"method": "r²SCAN+rVV10", "program": "dft", "energy_above_hull_meV_per_atom": 0, "magnetic_order": "none"}, "notes_on_the_results": {"notes": ["Another cut of this face gives 0.22 J/m².", "The remaining notes are on the crystal's structure and ground state.", "Its volume ends 7% smaller than in the measured structure from which it began. The calculation leaves out thermal and zero-point expansion."]}, "run_times": {"this_property": ["The learned potential PET-OMat, first guess at the structure, which DFT may not use (48 atoms): 15 s on 4 vCPUs (AMD EPYC).", "The learned potential PET-OMat, screening and relaxations of candidate slabs, 4 runs: from 3.7 min (at most 128 atoms, 1 face) to 24 min (at most 200 atoms, 8 faces) on 16 vCPUs, summing to 41 min.", "r²SCAN+rVV10 relaxation in a fixed cell, 10 runs (cell with vacuum): from 81 s (96 atoms, 6 k-points, 7 steps) to 3.6 min (144 atoms, 6 k-points, 8 steps) on 16 vCPUs (Intel Xeon), summing to 24 min.", "r²SCAN+rVV10 single point, 18 runs: from 11 s (48 atoms, 18 k-points) to 2.5 min (144 atoms, 9 k-points, cell with vacuum) on 16 vCPUs, summing to 16 min.", "r²SCAN+rVV10 single point with band energies, 7 runs: from 14 s (48 atoms, 12 k-points, bands at 1 k-point) to 5.5 min (144 atoms, 9 k-points, bands at 17 k-points, cell with vacuum) on 16 vCPUs (Intel Xeon), summing to 21 min.", "HSE06 single point with band energies (48 atoms, 12 k-points, bands at 1 k-point): 42 s on 32 vCPUs (Intel Xeon).", "HSE06 single point, 5 runs (96 atoms, 4 k-points, cell with vacuum): 1.8 to 3.7 min each on 16 vCPUs, summing to 12 min.", "Together these used 31 vCPU-hours.", "These runs were for 5 cuts of its faces together."]}}